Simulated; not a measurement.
{"formula": "Ag2HgSnSeS3", "space_group": "Cm", "property": "Mössbauer parameters", "of": {"nucleus": "119Sn"}, "method": {"name": "r²SCAN+rVV10", "program": "dft", "known_error": "In our tests its isomer shifts missed 27 measured ones by 0.12 mm/s on average, and its splittings were typically a quarter off, and too large for tin(II)."}, "notes": ["The parameters are for atoms at rest. The splitting has the sign of eQVzz, for the excited nucleus's tabulated quadrupole moment Q of −132 mb (Stone, IAEA, INDC(NDS)-0833, 2021).", "The isomer shift is against CaSnO₃ or SnO₂, from the density at the nucleus by a straight line that is fitted to measured shifts. How well it ranks similar crystals hasn't been tested.", "Spin–orbit coupling is left out, which can move the gradients at and beside Hg and Sn. In our tests it moved some heavy elements' by next to nothing, and Bi's in Bi₂Se₃ by over half.", "The remaining notes are on the crystal's structure and ground state.", "The ground state's two gaps alone don't show whether spin–orbit coupling has inverted the bands.", "r²SCAN+rVV10 puts Cu's and Ag's filled d levels too high, so such a compound's gap is typically 0.6 to 1.1 eV too narrow, and can close."], "values": {"sites": {"Sn": {"isomer_shift_mm_per_s": 1.51, "quadrupole_splitting_mm_per_s": 0.07, "Vzz_1e21_V_per_m2": -0.81, "asymmetry": 0.58, "Vzz_axis": "along c"}}}, "structure": {"cell": {"a": 8.246, "b": 8.095, "c": 7.248, "beta": 124.23}, "sites": [["Ag", "4b", 0, 0.2254, 0], ["Hg", "2a", 0.466, 0, 0.4846], ["Sn", "2a", 0.9735, 0, 0.4836], ["Se", "2a", 0.3462, 0, 0.7523], ["S", "2a", 0.8483, 0, 0.7147], ["S", "4b", 0.3643, 0.2616, 0.2386]], "relaxed_in": "r²SCAN+rVV10", "starting_structure": "a calculated one from the Open Quantum Materials Database"}, "ground_state": {"method": "r²SCAN+rVV10", "program": "dft", "energy_above_hull_meV_per_atom": 31, "magnetic_order": "none"}, "notes_on_the_results": {"notes": ["By Löwdin's projections, Sn's valence shell holds 1.21 s and 1.97 p electrons, of which the p orbital along the axis of Vzz holds 0.65 electrons, and the two across it 0.66 each on average. These counts move charge from anions to cations, so they compare only between sites with like neighbours, and to about 0.03 electron. So small an imbalance says little about the gradient. In a few test crystals an s electron was worth about +3.6 mm/s of shift, and a p electron −0.4."]}, "run_times": {"this_property": ["r²SCAN+rVV10 single point with electric field gradients (8 atoms, 200 k-points): 43 s on 4 vCPUs (AMD EPYC).", "r²SCAN+rVV10 single point (8 atoms, 200 k-points): 56 s on 4 vCPUs (AMD EPYC).", "Together these used 6.6 vCPU-minutes."]}}